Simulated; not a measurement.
{"formula": "NpPO4", "space_group": "P2_1/c", "property": "refractive index and optical absorption", "method": {"name": "r²SCAN by independent particles, moved to HSE06's gap, without excitons, local fields, phonons or spin–orbit coupling", "program": "dft", "known_error": "We have no test on magnets, and in our tests on 54 other crystals with direct gaps over 1.2 eV, it missed the refractive index measured below the gap by 3% on average."}, "notes": ["In a magnet one shift for all transitions is crude, and those within an ion's own shell, which colour many such crystals, are missing. With Np, spin–orbit coupling could lower the edge by anything from almost nothing to about 1.2 eV, and no value from this spectrum is corrected for that. If p, d or f levels of Np form a band edge, spin–orbit coupling mixes them, which can brighten a weak or forbidden transition, though not one that parity forbids. r²SCAN misplaces the f levels of Np, so the transitions from or to them are unreliable.", "Spin–orbit coupling, which is left out, splits a partly filled f shell, and may change the gap and this spectrum markedly.", "The onsets share the error of HSE06's gap. We have no test on such magnets, and in our tests on four magnetic dioxides of actinides HSE06 missed the measured gap by 0.3 eV on average.", "Coordinates of k are in the reciprocal axes of the conventional cell.", "The remaining notes are on the crystal's structure and ground state.", "A partly filled 5f shell has several states in r²SCAN, and a calculation can end in one that is up to 0.1 eV per atom above the lowest, with another gap and another ranking of the magnetic orders.", "The ground state's moments on neptunium are the spins alone, without the orbital moments that spin–orbit coupling brings. The real moments on neptunium, and their order, may be quite different, or they may vanish.", "r²SCAN puts the filled 5f levels of neptunium too high and the empty ones too low, so the real gap may be much wider than r²SCAN's, as it was by 1.5 to 2 eV in our tests of three dioxides.", "With spin–orbit coupling a gap in r²SCAN is usually too narrow, so it needn't be nearer the real one than the gap without.", "r²SCAN can choose the wrong magnetic order, or give one to a crystal that really has none."], "values": {"refractive_index_at_long_wavelengths": 1.82, "electronic_permittivity": 3.33, "refractive_index_at_589_nm": 1.85, "refractive_index_at_589_nm_by_polarisation": {"along b": 1.83, "at 62° from c": 1.84, "at 26° from a": 1.86}, "birefringence_at_long_wavelengths": 0.027, "birefringence_at_589_nm": 0.028, "abbe_number": 51, "onset_of_direct_absorption_at_1_per_μm_eV": 3.95, "onset_above_band_gap_eV": 0.02, "onset_of_direct_absorption_at_10_per_μm_eV": 6.24, "direct_absorption_at_589_nm_per_μm": 0, "efficiency_of_an_ideal_solar_cell_0.5_μm_thick_by_direct_absorption_percent": 0.0}, "structure": {"cell": {"a": 6.468, "b": 7.032, "c": 8.209, "beta": 126.41}, "sites": [["Np", "4e", 0.1826, 0.1645, 0.2834], ["P", "4e", 0.3074, 0.6642, 0.1945], ["O", "4e", 0.1151, 0.6681, 0.6172], ["O", "4e", 0.196, 0.5069, 0.2521], ["O", "4e", 0.3301, 0.6062, 0.0248], ["O", "4e", 0.417, 0.2164, 0.1286]], "relaxed_in": "r²SCAN", "starting_structure": "a guess, made by putting other elements into another crystal's structure, and relaxing or resizing it with learned potentials"}, "ground_state": {"method": "r²SCAN", "program": "dft", "energy_above_hull_meV_per_atom": 0, "magnetic_order": "antiferromagnetic"}, "notes_on_the_results": {"notes": ["Every transition is moved up by 1.95 eV, which makes the least direct gap 3.95 eV, as in HSE06. That is also its band gap, to within 0.02 eV.", "The transition across r²SCAN's least direct gap, at a point near k = (0.17, 0.5, 0.33), is weak: its Kane energy 2|p|²/m is 0.01 eV, as a mean over polarisations. That is summed over the 2 transitions within about 0.03 eV of the lowest. No transition at that point up to 3.0 eV higher has a mean Kane energy of 1 eV.", "The polarisations' onsets lie close together: their spread, from where one reaches 1 per μm to where all do, is 0.07 eV.", "Up to 11 eV, the mean ε₂, smoothed by 0.1 eV, has 5 peaks, of which the lowest in energy and the most prominent are 0.36 at 4.1 eV, 1.4 at 6.5 eV, 1.2 at 7.9 eV and 1.4 at 8.7 eV."]}, "run_times": {"this_property": ["HSE06 single point with band energies, 2 runs (24 atoms, 24 k-points, bands at 7 k-points, spin-polarised): 12 to 21 min each on 16 vCPUs (Intel Xeon).", "PBEsol+U single point, 2 runs (24 atoms, 8 k-points, spin-polarised): 24 s to 3.6 min each on 4 vCPUs (Intel Xeon).", "PBEsol+U search for the lowest filling of the orbitals (24 atoms, 8 k-points, spin-polarised, light settings): 4.8 min on 4 vCPUs (Intel Xeon).", "r²SCAN single point with independent-particle optics, 2 runs (24 atoms, 126 k-points, spin-polarised): 5.9 min (1 k-point for the optics, 82 empty bands) and 12 min (115 empty bands, k·p interpolation between the k-points) on 16 vCPUs.", "Together these used 14 vCPU-hours."]}}